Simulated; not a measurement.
{"conductor": "Cu (fcc)", "boundary": "Σ85 (760)[001] symmetric tilt boundary", "disorientation_deg": 8.8, "series": ["The resistance of grain boundaries in Cu (fcc): symmetric tilt about [001]", "The resistance of the Σ85 (760)[001] symmetric tilt boundary in cubic conductors"], "method": "Landauer transmission at zero bias between two semi-infinite perfect crystals, from plane-wave PAW DFT in our DFT code, in r²SCAN, PBEsol and LAK (the meta-GGA of Lebeda, Aschebrock and Kümmel), all on one structure. The junction's potential comes from a slab of 288 atoms, with about 15 Å or more of each crystal, k-points that span 38 Å or more, a Gaussian smearing of 0.1 eV and no search for lower electronic states. Each crystal's potential comes from a bulk run of its own. The plane waves fade out smoothly around 450 eV in r²SCAN, 360 eV in PBEsol and 570 eV in LAK. The conductance per area, G, is averaged over the electrons' energies at 300 K, with the atoms at rest, and is summed over 833 inequivalent k-points in r²SCAN, which the program refined. With G₁ and G₂ the perfect crystals' ballistic conductances, the specific resistance is 1/G − (1/G₁ + 1/G₂)/2, a formula that takes the arriving electrons' directions to be randomised. 1 fΩ m² is 10⁻¹⁵ Ω m². In r²SCAN, PBEsol and LAK we left out the program's second self-consistent run, at 300 K and on refined k-points.", "structure_found_by": "The clean boundary is flat, ordered and at 0 K. 9,543 trials on interatomic potentials, ranked by the learned potential PET-MAD, proposed its forms. r²SCAN relaxed the best in a periodic bicrystal, whose boundaries are about 14 Å apart, and this is the lowest that ended soundly, or the simplest that ties with it. It was then set between two perfect crystals at r²SCAN's lattice, which were held at the offset of that bicrystal's grains, and r²SCAN relaxed the 26 Å between them again, in a slab with about 7 Å or more of each.", "tests": "On 15 ordered grain boundaries in 11 conductors, 25 Å of each crystal in the slab changed the resistance by at most 0.5%. Relaxing a region about 10 Å thicker around each of those boundaries changed its resistance by at most 2%. As a second code, SIESTA with TBtrans repeated 200 of our smaller ordered boundaries in PBEsol, on the same structures and by the same formula. Of those, 95 had a guest, and 183 were drawn at random. It gave no result on 2 more. Our DFT code's whole resistance differed from SIESTA's by a median 1.3%, and by at most 20%.", "lab_check": "This method missed its lab check. As a share of what measured polycrystals show for each boundary crossed, which is itself uncertain by up to twofold, the median resistance of clean coincidence boundaries was about 90% in Al, 20% in Cu and 20% in Ni. Against less certain measurements it was about 50% in Au and 80% in Mo. Aluminium's coherent twin resisted 9 times as much as in its one measurement, in each of two programs. Earlier studies by this method missed too, as real boundaries in bulk metals resisted more than the calculated ones.", "doubts": ["Some of these results are doubtful; see the notes after them."], "results": {"r²SCAN": {"specific_resistance_fOhm_m2": 0.0456, "conductance_per_fOhm_m2": 1.113, "perfect_crystal's_ballistic_conductance_per_fOhm_m2": 1.17, "percent_of_channels_reflected": 5.07, "program's_estimate_of_the_k_sum's_error_in_the_conductance_percent": 0.4}, "PBEsol": {"specific_resistance_fOhm_m2": 0.0453, "conductance_per_fOhm_m2": 1.114, "perfect_crystal's_ballistic_conductance_per_fOhm_m2": 1.17, "percent_of_channels_reflected": 5.04, "program's_estimate_of_the_k_sum's_error_in_the_conductance_percent": 0.3}, "LAK": {"specific_resistance_fOhm_m2": 0.0469, "conductance_per_fOhm_m2": 1.109, "perfect_crystal's_ballistic_conductance_per_fOhm_m2": 1.17, "percent_of_channels_reflected": 5.2, "program's_estimate_of_the_k_sum's_error_in_the_conductance_percent": 0.4}}, "range_across_methods_as_percent_of_their_mean": 3.6, "resistivity_that_one_such_boundary_across_a_line_every_10_nm_would_add_uOhm_cm": {"r²SCAN": 0.456, "PBEsol": 0.453, "LAK": 0.469}, "its_electrons": {"method": "r²SCAN", "percent_reflected_at_0.15_eV_below_the_Fermi_level_at_it_and_0.15_eV_above": [4.7, 5.1, 5.4], "least_and_most_Bader_charge_e": {"between_the_crystals": {"Cu": [-0.06, 0.07]}, "in_the_lower_crystal": {"Cu": 0.0}}}, "structure": {"repeat_in_the_plane_A": [[3.5757, 0.0, 0.0], [1.7878, 16.483, 0.0]], "lower_crystal": {"fills_the_heights_below_A": 0.819, "vectors_A": [[-3.5757, 0.0, 0.0], [1.7878, -16.483, 0.0], [0.0, 2.5209, 0.1939]], "atoms_A": [["Cu", 0.894, 8.241, 6.927]]}, "atoms_between_A": [["Cu", 2.682, 12.501, 0.932], ["Cu", 2.682, 15.014, 1.117], ["Cu", 0.894, 1.051, 1.293], ["Cu", 0.894, 3.58, 1.468], ["Cu", 0.894, 6.116, 1.663], ["Cu", 4.47, 8.643, 1.887], ["Cu", 4.47, 11.15, 2.111], ["Cu", 4.47, 13.655, 2.305], ["Cu", 4.47, 16.17, 2.469], ["Cu", 2.682, 2.214, 2.631], ["Cu", 2.682, 4.752, 2.803], ["Cu", 2.682, 7.288, 3.016], ["Cu", 2.682, 9.803, 3.269], ["Cu", 2.682, 12.304, 3.491], ["Cu", 2.682, 14.81, 3.657], ["Cu", 0.894, 0.847, 3.804], ["Cu", 0.894, 3.382, 3.951], ["Cu", 0.894, 5.926, 4.138], ["Cu", 4.47, 8.455, 4.409], ["Cu", 4.47, 10.955, 4.675], ["Cu", 4.47, 13.455, 4.864], ["Cu", 4.47, 15.967, 4.997], ["Cu", 2.682, 2.014, 5.124], ["Cu", 2.682, 4.557, 5.27], ["Cu", 2.682, 7.101, 5.5], ["Cu", 2.682, 9.61, 5.824], ["Cu", 2.682, 12.103, 6.062], ["Cu", 2.682, 14.608, 6.204], ["Cu", 0.894, 0.647, 6.313], ["Cu", 0.894, 3.185, 6.428], ["Cu", 0.894, 5.737, 6.598], ["Cu", 0.894, 8.269, 6.934], ["Cu", 4.47, 10.756, 7.254], ["Cu", 4.47, 13.251, 7.428], ["Cu", 4.47, 15.766, 7.526], ["Cu", 2.682, 1.813, 7.614], ["Cu", 2.682, 4.363, 7.728], ["Cu", 2.682, 6.918, 7.967], ["Cu", 2.682, 9.417, 8.399], ["Cu", 2.682, 11.898, 8.648], ["Cu", 2.682, 14.406, 8.754], ["Cu", 0.894, 0.446, 8.825], ["Cu", 0.894, 2.985, 8.899], ["Cu", 0.894, 5.547, 9.037], ["Cu", 0.894, 8.093, 9.473], ["Cu", 4.47, 10.552, 9.868], ["Cu", 4.47, 13.047, 10.001], ["Cu", 4.47, 15.566, 10.059], ["Cu", 2.682, 1.616, 10.108], ["Cu", 2.682, 4.162, 10.174], ["Cu", 2.682, 6.735, 10.389], ["Cu", 2.682, 9.211, 11.031], ["Cu", 2.682, 11.69, 11.255], ["Cu", 0.894, 0.26, 11.339], ["Cu", 2.682, 14.211, 11.308], ["Cu", 0.894, 2.797, 11.371], ["Cu", 0.894, 5.348, 11.445], ["Cu", 0.894, 7.913, 12.064], ["Cu", 4.47, 10.325, 12.537], ["Cu", 4.47, 12.864, 12.575], ["Cu", 2.682, 1.465, 12.604], ["Cu", 4.47, 15.41, 12.59], ["Cu", 2.682, 3.993, 12.625], ["Cu", 2.682, 6.508, 12.719], ["Cu", 0.894, 5.25, 13.854], ["Cu", 2.682, 14.108, 13.854], ["Cu", 0.894, 0.172, 13.854], ["Cu", 2.682, 8.886, 13.854], ["Cu", 0.894, 2.705, 13.854], ["Cu", 2.682, 11.534, 13.854], ["Cu", 2.682, 6.508, 14.989], ["Cu", 2.682, 3.993, 15.082], ["Cu", 4.47, 15.41, 15.118], ["Cu", 4.47, 12.864, 15.133], ["Cu", 2.682, 1.465, 15.104], ["Cu", 4.47, 10.325, 15.171], ["Cu", 0.894, 7.913, 15.644], ["Cu", 0.894, 5.348, 16.263], ["Cu", 0.894, 2.797, 16.337], ["Cu", 2.682, 14.211, 16.4], ["Cu", 0.894, 0.26, 16.369], ["Cu", 2.682, 11.69, 16.453], ["Cu", 2.682, 9.211, 16.676], ["Cu", 2.682, 6.735, 17.319], ["Cu", 2.682, 4.162, 17.534], ["Cu", 2.682, 1.616, 17.6], ["Cu", 4.47, 15.566, 17.648], ["Cu", 4.47, 13.047, 17.707], ["Cu", 4.47, 10.552, 17.84], ["Cu", 0.894, 8.093, 18.235], ["Cu", 0.894, 5.547, 18.671], ["Cu", 0.894, 2.985, 18.809], ["Cu", 0.894, 0.446, 18.883], ["Cu", 2.682, 14.406, 18.953], ["Cu", 2.682, 11.898, 19.059], ["Cu", 2.682, 9.417, 19.309], ["Cu", 2.682, 6.918, 19.741], ["Cu", 2.682, 4.363, 19.98], ["Cu", 2.682, 1.813, 20.094], ["Cu", 4.47, 15.766, 20.182], ["Cu", 4.47, 13.251, 20.28], ["Cu", 4.47, 10.756, 20.454], ["Cu", 0.894, 8.269, 20.774], ["Cu", 0.894, 5.737, 21.11], ["Cu", 0.894, 3.185, 21.279], ["Cu", 0.894, 0.647, 21.395], ["Cu", 2.682, 14.608, 21.503], ["Cu", 2.682, 12.103, 21.646], ["Cu", 2.682, 9.61, 21.884], ["Cu", 2.682, 7.101, 22.208], ["Cu", 2.682, 4.557, 22.438], ["Cu", 2.682, 2.014, 22.584], ["Cu", 4.47, 15.967, 22.711], ["Cu", 4.47, 13.455, 22.844], ["Cu", 4.47, 10.955, 23.033], ["Cu", 4.47, 8.455, 23.299], ["Cu", 0.894, 5.926, 23.57], ["Cu", 0.894, 3.382, 23.757], ["Cu", 0.894, 0.847, 23.904], ["Cu", 2.682, 14.81, 24.051], ["Cu", 2.682, 12.304, 24.217], ["Cu", 2.682, 9.803, 24.438], ["Cu", 2.682, 7.288, 24.692], ["Cu", 2.682, 4.752, 24.905], ["Cu", 2.682, 2.214, 25.076], ["Cu", 4.47, 16.17, 25.238], ["Cu", 4.47, 13.655, 25.403], ["Cu", 4.47, 11.15, 25.596], ["Cu", 4.47, 8.643, 25.821], ["Cu", 0.894, 6.116, 26.045], ["Cu", 0.894, 3.58, 26.24], ["Cu", 0.894, 1.051, 26.415], ["Cu", 2.682, 15.014, 26.59], ["Cu", 2.682, 12.501, 26.775]], "upper_crystal": {"fills_the_heights_above_A": 26.889, "vectors_A": [[3.5757, 0.0, 0.0], [-1.7878, 16.483, 0.0], [0.0, -2.5209, 0.1939]], "atoms_A": [["Cu", 0.894, 8.241, 20.781]]}}, "notes_on_the_results": {"doubts": ["Few or none of the search's random starts led straight to this form, so a lower one may well exist.", "The bicrystal in which it was searched was distorted even in its grains' middles, so thicker grains may have another form."]}, "run_times": ["r²SCAN relaxation between two leads, in our DFT code (206 atoms): 19 s on one H200.", "r²SCAN transmission in our DFT code (288 atoms): 6,620 s on 32 vCPUs (Intel Xeon).", "PBEsol transmission in our DFT code (288 atoms): 6,384 s on 32 vCPUs (Intel Xeon).", "LAK transmission in our DFT code, in which at least one calculation stopped for want of memory (288 atoms): 419 s on 32 vCPUs (AMD EPYC).", "LAK transmission in our DFT code (288 atoms): 438 s on one H100."]}